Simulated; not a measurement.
{"formula": "HoHg", "space_group": "Pm-3m", "property": "surface energy and work function", "of": {"face": "(1 1 0)", "termination": "HoHg, with HoHg at 2.60 Å beneath it as cut"}, "method": {"name": "r²SCAN on a slab", "program": "our DFT code", "known_error": "In our r²SCAN tests, work functions were 0.2 eV too low on average and up to 0.7 (37 faces of 16 crystals), and five elements' mean surface energies within 21% of measurement; compounds' are untested."}, "notes": ["The surface stress is rough: in our test on one face of a metal, it went from 0.8 to 1.9 N/m with the mesh and the thickness.", "The cut breaks 21.0 Ho–Hg (3.18 Å) and 10.5 Ho–Ho (3.67 Å) bonds per nm², for the two new faces together.", "The slab is bare and stoichiometric. A learned potential (PET-OMat) chose its cut and starting positions, from which r²SCAN relaxed it. A reconstruction may have been missed, and no other thickness was tried.", "The values leave out spin–orbit coupling.", "The remaining notes are on the crystal's structure and ground state.", "Ho is calculated as trivalent, with its 4f electrons held in the core, so their moment and levels are left out. Its PAW file is pslibrary's, regenerated with an added f projector that was set by agreement with VASP.", "The ground state's values with spin–orbit coupling are our DFT code's without it, plus the changes that VASP finds in r²SCAN, since our DFT code can't add it with our PAW files that hold 4f electrons in the core."], "values": {"surface_energy_J_per_m2": 1.04, "work_function_eV": 3.68, "tensile_surface_stress_averaged_over_directions_N_per_m": 1.4, "outer_atoms_move_out_from_slab_middle_A": {"Hg": -0.07, "Ho": -0.02}}, "structure": {"cell": {"a": 3.671}, "sites": [["Ho", "1a", 0, 0, 0], ["Hg", "1b", 0.5, 0.5, 0.5]], "relaxed_in": "r²SCAN", "starting_structure": "a measured one from the Crystallography Open Database", "slab": {"atoms": 12, "thickness_A": 15.6, "surface_cell": {"a": 3.67, "b": 5.19, "gamma": 90.0}}}, "ground_state": {"method": "r²SCAN", "program": "our DFT code", "energy_above_hull_meV_per_atom": 0, "magnetic_order_without_4f_moments": "none"}, "run_times": {"this_property": ["The learned potential PET-OMat, first guess at the structure, which DFT may not use (2 atoms): 15 s on 4 vCPUs (Intel Xeon).", "The learned potential PET-OMat, screening and relaxations of candidate slabs, 3 runs (at most 112 atoms): from 13 s (1 face) to 24 s (7 faces) on 16 vCPUs (Intel Xeon), summing to 51 s.", "Our DFT code, r²SCAN relaxation in a fixed cell, 4 runs (cell with vacuum): from 11 s (14 atoms, 49 k-points, 4 steps) to 91 s (28 atoms, 35 k-points, 4 steps) on 16 vCPUs (Intel Xeon), summing to 2.6 min.", "Our DFT code, r²SCAN relaxation in a fixed cell (8 atoms, 100 k-points, cell with vacuum, 4 steps): 41 s on 4 vCPUs (Intel Xeon).", "Our DFT code, r²SCAN single point, 3 runs (cell with vacuum): from 15 s (12 atoms, 165 k-points) to 65 s (28 atoms, 77 k-points) on 16 vCPUs (Intel Xeon), summing to 1.7 min.", "Our DFT code, r²SCAN single point, 7 runs: from 11 s (2 atoms, 4,050 k-points) to 75 s (14 atoms, 121 k-points, cell with vacuum) on 4 vCPUs (Intel Xeon), summing to 5.2 min.", "Together these used 1.8 vCPU-hours.", "These runs were for 5 cuts of its faces together."]}}